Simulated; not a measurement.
{"fragment": "NiCl2", "formula": "NiCl2", "covered_by": "CH3*, 8 in the cell, or 7.6 a nm²", "face": "δ-Ni₂Si(100)", "about": "Part of a network of reactions for the thermal atomic layer deposition of Ni2Si on itself. The slab was cut from the crystal at rev-vdW-DF2's lattice (a = 5.016, b = 3.715, c = 7.040 Å), and is 6.9 Å thick, with its lowest 44% of atoms held and Ni outermost. In rev-vdW-DF2 it had the lowest surface energy, by only 1 to 3%, of 57 endings of 9 low-index faces that aren't polar, each in its smallest cell, at chemical potentials midway between those of the film's equilibria with its two neighbouring solids. In rev-vdW-DF2's tests of this slab with Cl, CO and an adatom, a finer k-mesh than the energies' moved an energy of adsorption by up to 0.007 eV (0.5%), a wider cell (where the site was the same) by 0.009 eV (0.7%), and more held layers by 0.07 eV (5.0%), where the percentages are of those energies' mean size. The film is taken to be this form of the crystal, though it may grow in another, or be amorphous.", "method": "Plane-wave PAW DFT in our DFT code. rev-vdW-DF2 made the structures and vibrations, from starts that learned potentials proposed, and r²SCAN+rVV10, optB88-vdW and RPBE are single points on those structures. optB88-vdW is close kin to rev-vdW-DF2, so their agreement shows little. RPBE has no dispersion, so it binds large fragments too weakly, to the slab and to each other. A star marks what is adsorbed. Energies are electronic, with no zero-point energy unless they say so. PET-MAD ran with D3 dispersion. The slab is Ni48Si24, with its lowest 32 atoms held, in a cell of 1.05 nm² by 25 Å, with a dipole correction. Its k-mesh is 2×2 shifted for structures and 3×3 for energies, which are extrapolated from a Gaussian smearing of 0.2 eV. Each energy had a search for lower electronic states. rev-vdW-DF2's also tested for a magnet, and the other methods have spin only where it found one. In a bond or a structure the slab's atoms are marked (s) and the layer's (l), and z is from the slab's highest atom under the layer alone. Atoms count as bonded within 1.22 times the sum of their covalent radii plus 0.1 Å, and hollows of different stacking aren't told apart. Wavenumbers are with the slab held still, so by the reduced mass the stretch of a bond to one of its atoms is too low, by up to about half where that atom is much the lighter. The layer is held still too, so the stretch of a heavy atom's bond to one of its light atoms can be several times too low. The layer's copies are spectators, and whatever the equation names is added to them. Every structure has that same count, which stay whole on the slab but are arranged anew, and its energy is taken against the layer alone, as its own search arranged it, which needn't be the lowest way. What is added can squeeze the spectators into the rest of a small cell, which can cost more than on a wide face at this coverage. Only a metal atom that is added, bare or in a complex, may bond to spectators, and not if one of its ligands is their like. Any other bond to one counts as another species, and so as another step. Whether such a layer would form, or last at a process's temperature, isn't tested here.", "the_layer_alone_in_rev-vdW-DF2": {"copies_by_their_bonds": {"C to 1 Ni and 1 Si": 4, "C to 2 Ni": 2, "C to 1 Ni": 2}}, "known_errors": ["Against 9 binding energies of H, O and small molecules on Ru, Rh and Ir, derived from measurements, the mean absolute error was 0.33 eV (29% of the mean size) in rev-vdW-DF2, 0.49 (43%) in r²SCAN+rVV10, 0.33 (29%) in optB88-vdW and 0.29 (25%) in RPBE. In rev-vdW-DF2, all of them were too strong. RPBE's error is mostly that of NH₃ and two alkanes, which it binds too weakly or not at all. In rev-vdW-DF2, 7 differences between them of over 0.2 eV (0.61 on average) were 25% off, and 100% had the right sign. So rev-vdW-DF2 missed our pass mark (0.2 eV and 25%, with differences under 50% off and 85% right in sign). Trends between faces are barely tested. No measured case had a halogen, a precursor or a large ligand, or was on Mo or a compound.", "In all 26 whole reactions that were checked against tabulated enthalpies (of metal halides, carbonyls and RuO₄), all four methods put the way from the gaseous precursor to the film too far uphill, by a mean 1.6 to 1.9 eV a molecule (47% to 57% of the mean size). Their spread doesn't show this error, and how it's shared among the steps is unknown.", "That check is of clean faces. Among spectators only two values were checked, water's binding among O on Ru and CO's barrier to burning among O on Rh (with 0.44 of a layer, against the measured 0.5), and the mean absolute error was 0.18 eV (20% of the mean size) in rev-vdW-DF2, 0.33 (37%) in r²SCAN+rVV10, 0.18 (21%) in optB88-vdW and 0.27 (30%) in RPBE. These are too few for a pass.", "A lower arrangement may exist. A fragment that is no step's reactant has seldom had such a start.", "Of 161 random states and tops on covered faces, a search twice as long from another seed found one lower by over 0.1 eV for 29 (18%), by 1.12 eV at most, and only a higher one for 25. It found one for 1 of the 2 that had none.", "In 14 random cases with no spin in the narrower cells, VASP's r²SCAN+rVV10 gave the saddles' heights over their two ends within 0.008 eV of this program's on average (1.0% of their mean size), and 0.04 eV at worst."], "search": "The learned potential PET-MAD relaxed 56 starts, and then 32 changes to the lowest. The starts brought the free molecule down onto the layer or into a hole in it, or took its poses from the clean face, so a lower form may lie behind a barrier. Some were set aside, as it broke up (5 starts); a spectator rose out of contact with the slab (4 starts); a spectator broke up (1 start). Another learned potential relaxed the lowest again. DFT relaxed 7 of the proposed structures.", "reaction": "NiCl2(g) → NiCl2*", "its_energy_eV": {"covered": {"rev-vdW-DF2": -1.55, "r²SCAN+rVV10": -1.33, "optB88-vdW": -1.5, "RPBE": 0.45, "range": "2.00 eV, 166% of their mean size (0.22 eV without RPBE)", "signs": "differ, but only by RPBE's"}, "clean": {"rev-vdW-DF2": -3.88, "r²SCAN+rVV10": -3.69, "optB88-vdW": -3.79, "RPBE": -2.74}}, "rise_from_the_clean_face_eV": {"rev-vdW-DF2": 2.33, "r²SCAN+rVV10": 2.37, "optB88-vdW": 2.29, "RPBE": 3.2, "range": "0.91 eV, 36% of their mean size (0.08 eV without RPBE)", "signs": "agree"}, "entrance": "PET-MAD pressed the molecule through the layer onto the slab and lifted it off in several ways, and DFT relaxed only the highest point of the lowest one or two, with the height of its centre held and springs that keep its bonds from stretching far, which can raise it. A point whose layer then moved by over 0.8 Å is passed over, so the easiest way in may be lower. It lay 4.1 Å from the slab, and at -0.63 eV against the free molecule in rev-vdW-DF2. So no clear barrier over the gas was seen, but the potential may hide one further in. The layer moved by up to 0.4 Å in that relaxation, so a point further in may lie higher.", "in_rev-vdW-DF2": {"bonded": "Ni to 4 Ni and 1 Si; Cl to 1 Ni (×2)", "bonded_on_the_clean_face": "Ni to 2 Ni and 2 Si; Cl to 1 Ni; Cl to 2 Ni", "bonds_to_the_slab_Å": {"Ni1–Si(s)": [2.2], "Ni1–Ni(s)": [2.43, 2.49, 2.61, 2.7], "Cl2–Ni(s)": [2.23], "Cl3–Ni(s)": [2.31]}, "own_bonds_Å": {"Ni1–Cl2": 2.25, "Ni1–Cl3": 2.18}, "bader_charge_e": -0.77, "bader_charges_e": {"Ni1": 0.24, "Cl2": -0.51, "Cl3": -0.51}, "work_function_eV": {"the_layer_alone": 4.36, "with_it": 4.84}, "wavenumbers_cm-1": "91 112 131 160 174 190 210 278 340", "to_the_nearest_spectators_Å": ["Cl2–H(l) 2.53", "Cl3–H(l) 2.69", "Ni1–C(l) 2.86"], "structure_Å": "Ni1 0.00 0.00 0.99; Cl2 -0.01 -1.97 2.09; Cl3 -0.04 1.99 1.87; Si(s) 0.02 0.06 -1.21; Ni(s) -0.44 2.17 -0.40; Ni(s) 2.21 -0.35 -0.52; Ni(s) 0.46 -2.13 -0.08; Ni(s) -2.26 0.41 0.02; H(l) -2.03 -3.34 1.44; H(l) 2.60 2.11 1.33; C(l) 2.74 -0.73 1.37"}, "run_times": ["a search for a fragment's layers with the learned potential PET-MAD (128 atoms): 4,449 s on 16 vCPUs (AMD EPYC).", "anneals by molecular dynamics, and relaxations with a learned potential, and not DFT (104 atoms): 88 s on one shared H100.", "relaxations with a learned potential, and not DFT, 2 runs (104 to 107 atoms): 1 to 2 s each on one shared H100.", "rev-vdW-DF2 relaxation of a slab in our DFT code, 12 runs (104 to 107 atoms): 66 to 891 s each on 16 vCPUs (AMD EPYC, Intel Xeon).", "rev-vdW-DF2 single point on a slab in our DFT code, with a search for lower electronic states, 4 runs (104 to 107 atoms): 48 to 556 s each on 16 vCPUs (AMD EPYC, Intel Xeon).", "a search for a fragment's poses with the learned potential PET-MAD (75 atoms): 474 s on 16 vCPUs (AMD EPYC).", "a search for a fragment's poses among spectators with the learned potential PET-MAD (107 atoms): 820 s on 16 vCPUs (AMD EPYC).", "r²SCAN+rVV10 single point on a slab in our DFT code, with a search for lower electronic states, 2 runs (104 to 107 atoms): 216 to 248 s each on 16 vCPUs (Intel Xeon).", "optB88-vdW single point on a slab in our DFT code, with a search for lower electronic states, 2 runs (104 to 107 atoms): 52 to 78 s each on 16 vCPUs (AMD EPYC, Intel Xeon).", "RPBE single point on a slab in our DFT code, with a search for lower electronic states, 2 runs (104 to 107 atoms): 53 to 91 s each on 16 vCPUs (Intel Xeon).", "rev-vdW-DF2 force constants of an adsorbate by finite differences in our DFT code (107 atoms): 626 s on 16 vCPUs (AMD EPYC).", "rev-vdW-DF2 relaxation with a molecule's height held in our DFT code, with the learned potential PET-MAD choosing the steps (107 atoms): 302 s on 16 vCPUs (Intel Xeon).", "rev-vdW-DF2 single point on a slab in our DFT code, with a search for lower electronic states (107 atoms): 156 s on 32 vCPUs (AMD EPYC).", "r²SCAN+rVV10 single point on a slab in our DFT code, with a search for lower electronic states (107 atoms): 2,253 s on 32 vCPUs (AMD EPYC).", "optB88-vdW single point on a slab in our DFT code, with a search for lower electronic states (107 atoms): 151 s on 32 vCPUs (AMD EPYC).", "RPBE single point on a slab in our DFT code, with a search for lower electronic states (107 atoms): 121 s on 32 vCPUs (AMD EPYC)."]}